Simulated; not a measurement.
{"formula": "Bi25GaO39", "space_group": "P1", "property": "point defect", "of": {"defect": "Ga on Bi's site", "site": ["Bi", "1a", 0.2458, 0.0747, 0.5759]}, "method": {"name": "r²SCAN supercell at one k-point, searched from several starting structures in PBEsol, relaxed in VASP, given its energies by single points in our DFT code, corrected for its size, and set against HSE06's band edges", "program": "VASP 6.6.1 for the supercells' structures, with our DFT code for their energies, our DFT code for the band edges and the permittivity, and pydefect 0.10.1 for the correction", "known_error": "This sort of defect wasn't checked systematically, but donors' levels deeper than 0.1 eV were 0.4 eV from measured ones on average, and anion vacancies' 0.6 eV; formation energies were 0.5 eV off for Schottky and Frenkel pairs, nearly all in halides, and a like calculation of neutral oxygen vacancies was 0.8 eV off. All those tests but the oxygen vacancies' had VASP's energies for the supercells, and not our DFT code's. The cells weren't relaxed again in our DFT code, which would usually change the energies only slightly. A capture's relaxation and emission peak are more sensitive to that."}, "notes": ["Charges from 0 to −2 were calculated, in a supercell of 130 atoms whose images lie 10.2 Å apart. There, at one mean-value k-point, away from Γ, VASP relaxed eleven defect structures with PBEsol, and then, with r²SCAN, the best at each charge that the defect held. A relaxation stops, often at its first step in the second functional, once it is predicted to gain under 4 meV more in the first or 8 meV in the second, and that gain is counted. One that runs out of steps may have up to 50 meV left. The size correction (after Kumagai and Oba) uses a static permittivity of 38 to 48 by axis. Of three sites it is on the one that is lowest at a charge of −2, by 1.37 and 1.46 eV in PBEsol. Its other charges were started only there, and on another site its levels may differ. Of the 25 sites that Bi has, only three were calculated.", "But for a few atoms, the crystal's cell is nearly 2 copies of a smaller one. The smaller cell's bands and phonon branches are folded into this one's zone, so a gap may be direct, or a state or mode lie at Γ, only by that folding.", "Only the nearest neighbours are listed, so longer bonds may be left out. In such a compound of Bi, HSE06's gap may be too wide as well as too narrow, and the levels' depths err with it. The edges' error also passes into the formation energies of charged states, and of those with a shallow or localised carrier.", "The remaining notes are on the crystal's structure and ground state.", "With spin–orbit coupling a gap in r²SCAN is usually too narrow, so it needn't be nearer the real one than the gap without."], "caution": "The crystal's structure or ground state is in some doubt; see the notes after the results.", "structure": {"cell": {"a": 8.879, "b": 8.917, "c": 14.404, "alpha": 90.49, "beta": 90.35, "gamma": 109.78}, "sites": [["Bi", "1a", 0, 0, 0], ["Bi", "1a", -0.0093, 0.3274, 0.5182], ["Bi", "1a", 0.0312, 0.6745, 0.6737], ["Bi", "1a", 0.094, 0.6238, 0.9245], ["Bi", "1a", 0.1637, 0.8296, 0.1884], ["Bi", "1a", 0.2048, 0.1954, 0.3286], ["Bi", "1a", 0.2458, 0.0747, 0.5759], ["Bi", "1a", 0.2575, 0.734, 0.435], ["Bi", "1a", 0.2844, 0.4213, 0.7579], ["Bi", "1a", 0.3459, 0.0473, 0.8391], ["Bi", "1a", 0.3502, 0.3806, 0.0089], ["Bi", "1a", 0.4443, 0.594, 0.237], ["Bi", "1a", 0.4908, 0.8289, 0.6709], ["Bi", "1a", 0.4948, 0.4823, 0.5016], ["Bi", "1a", 0.5032, 0.8379, 0.0175], ["Bi", "1a", 0.5411, 0.1866, 0.167], ["Bi", "1a", 0.593, 0.1214, 0.4161], ["Bi", "1a", 0.6543, 0.3284, 0.6891], ["Bi", "1a", 0.7102, 0.6765, 0.8521], ["Bi", "1a", 0.7547, 0.257, 0.9379], ["Bi", "1a", 0.7982, 0.9295, 0.247], ["Bi", "1a", 0.8206, 0.867, 0.5095], ["Bi", "1a", 0.8438, 0.5477, 0.3373], ["Bi", "1a", 0.9154, 0.0828, 0.7451], ["Bi", "1a", 0.9961, 0.3606, 0.1574], ["Ga", "1a", 0.7668, 0.6047, 0.0902], ["O", "1a", 0.0086, 0.1058, 0.2107], ["O", "1a", 0.0166, 0.6088, 0.4567], ["O", "1a", 0.09, 0.3192, 0.0326], ["O", "1a", 0.1558, 1.0021, 0.7067], ["O", "1a", 0.1846, 0.6669, 0.7815], ["O", "1a", 0.1971, 0.1494, 0.9042], ["O", "1a", 0.211, 0.6635, 0.2725], ["O", "1a", 0.2583, 0.7239, 0.5929], ["O", "1a", 0.2652, 0.8326, 0.9738], ["O", "1a", 0.274, 0.3154, 0.5927], ["O", "1a", 0.2945, 0.357, 0.2209], ["O", "1a", 0.3094, 0.035, 0.2794], ["O", "1a", 0.3195, 0.5284, 0.4202], ["O", "1a", 0.3334, 0.5278, 0.9015], ["O", "1a", 0.3853, 0.6059, 0.0924], ["O", "1a", 0.4484, 0.2858, 0.4044], ["O", "1a", 0.4572, 0.2952, 0.7886], ["O", "1a", 0.4773, 0.9274, 0.148], ["O", "1a", 0.4813, 0.0995, 0.604], ["O", "1a", 0.4893, 0.5909, 0.7082], ["O", "1a", 0.52, 0.1123, 0.9623], ["O", "1a", 0.5749, 0.8025, 0.537], ["O", "1a", 0.652, 0.5077, 0.1947], ["O", "1a", 0.6656, 0.5053, 0.9823], ["O", "1a", 0.6897, 0.6434, 0.404], ["O", "1a", 0.688, 0.1842, 0.2799], ["O", "1a", 0.7022, 0.1613, 0.7723], ["O", "1a", 0.7578, 0.3299, 0.4711], ["O", "1a", 0.7689, 0.2241, 0.0926], ["O", "1a", 0.7829, 0.819, 0.0941], ["O", "1a", 0.7695, 0.8501, 0.7222], ["O", "1a", 0.8127, 0.5292, 0.7844], ["O", "1a", 0.8247, 0.0418, 0.919], ["O", "1a", 0.8202, 0.0214, 0.4028], ["O", "1a", 0.8837, 0.0989, 0.5922], ["O", "1a", 0.9582, 0.7959, 0.2854], ["O", "1a", 0.9575, 0.7942, 0.9038], ["O", "1a", 0.9662, 0.4203, 0.6475], ["O", "1a", 0.972, 0.5912, 0.0987]], "relaxed_in": "r²SCAN", "starting_structure": "a calculated one from the Materials Project"}, "values": {"host_band_gap_eV": 3.42, "stable_charges": [0, -2], "further_charges_may_be_stable": true, "transition_levels": [{"charges": "0/-2", "above_valence_band_eV": 2.84, "below_conduction_band_eV": 0.58}], "formation_energy_with_fermi_level_at_valence_band_top_eV": {"0": 0.54, "-1": 3.69, "-2": 6.22}, "formation_energy_with_fermi_level_in_mid_gap_eV": 0.54, "growth_for_these_energies": {"favours_the_defect": "most", "chemical_potentials_from_elements_at_0_K_eV": {"Ga": -2.09, "Bi": 0.0}, "in_equilibrium_with": ["solid Bi₂O₃ from the Materials Project", "solid Bi₂Ga₄O₉ from the Materials Project"]}, "capture_of_a_carrier": {"charge_before": -2, "captures": "hole", "zero_phonon_line_eV": 2.54, "relaxation_energy_eV": 0.81, "mean_phonon_energy_meV": 45, "huang_rhys_factor": 17.9, "classical_barrier_to_nonradiative_capture_eV": 0.93, "emission_peak_if_radiative_eV": 1.73, "emission_width_at_300_K_eV": 0.54}}, "ground_state": {"method": "r²SCAN", "program": "our DFT code", "energy_above_hull_meV_per_atom": 3, "magnetic_order": "none"}, "notes_on_the_results": {"notes": ["Aligned by the mean electrostatic potential, HSE06's valence-band top lies 0.49 eV below r²SCAN's, and its conduction-band bottom 0.19 eV above r²SCAN's, whose gap is 2.74 eV with the supercell's settings. These values leave out spin–orbit coupling, which narrows the ground state's gap by 0.26 eV. Unless it is said below, a deep level stays put while those edges move, so its depth changes by that edge's shift.", "The formation energies and levels are from single points in our DFT code with r²SCAN, at the same k-point, on the structures that VASP relaxed: the perfect cell's and the defect's at charges of 0, −1 and −2, and also as the trapped hole distorts it. The elements' energies are our DFT code's too, as the chemical potentials are. The structures, the spins, the orbitals that decide which states count and the relaxation that follows a capture are VASP's. So are r²SCAN's own gap and band edges above, and the energy by which the perfect crystal traps a carrier, which therefore compares only roughly with the energies here.", "The level (0/−2) takes more than one electron at once (negative U), and there the charge −1 lies 0.30 eV higher.", "At a charge of −2, it has 3 O at 1.98 Å, where Bi had 3 O at 2.07 Å. At a charge of 0, it has 4 O at 1.84 to 1.99 Å, where Bi had 3 O at 2.07 Å, and lies 1.1 Å off the site, and one O atom has moved 0.7 Å towards the defect's site.", "These energies put the crystal 3 meV per atom above its competing phases of other formulas, which is within the functional's error, so it is taken as level with them, which narrows the chemical potentials' range or fixes them.", "At a charge of −2 the defect can capture a hole from the valence-band top, which frees 2.54 eV. The atoms then move, by 4.2 amu^½ Å in mass-weighted distance, and give 0.81 eV to phonons, so the emission peaks at 1.73 eV. Of that relaxation, 0.19 eV is the correction for the cell's size, mostly for the ions' polarisation beyond it. The motion and its forces are only those within the cell. By the forces that set off that motion, the phonons' mean energy is 45 meV, and so the Huang–Rhys factor is 18. That makes the band 0.45 eV wide at half its height in the cold, and 0.54 eV at 300 K. The two states' parabolas cross 0.93 eV up, which is the classical barrier to capture without light. Any error in HSE06's gap passes into these energies. This capture is at the level (−1/−2), 2.54 eV above the valence-band top and 0.89 eV below the conduction-band bottom. That isn't among the levels above, since the state at a charge of −1 misses being stable by 0.30 eV where it comes nearest. In that state, with one unpaired electron and 33% of the atoms' spin on one Ga, it has 3 O at 1.88 Å, where Bi had 3 O at 2.07 Å, and lies 0.4 Å off the site. Stiff modes rule the phonons' mean energy, so the Huang–Rhys factor is a lower bound. The hole is taken from its band's edge, though by this method it first traps itself in this crystal, by 0.43 eV, which would lower the zero-phonon line by as much. In our tests in GaN, this method's emission peaks were 0.15 to 0.9 eV too low.", "No run was made at a positive charge, since the search stops where PBEsol shows no level of the defect's own for more holes, so such a state isn't ruled out.", "O₂ is taken as no richer than at 1000 K and 1 bar, and all else is at 0 K. With the Fermi level less than 0.31 eV below the conduction-band bottom its energy is below zero, so it would form until it had pushed the Fermi level back.", "The remaining notes are on the crystal's structure and ground state.", "The ground state's band edges weren't searched for again with spin–orbit coupling, so its gap with that may be too wide.", "Without spin–orbit coupling, a wide gap in r²SCAN of an oxide of Bi is typically within about 10% of the measured edge of absorption."]}, "run_times": {"this_property": ["Our DFT code, r²SCAN single point (65 atoms, 12 k-points): 31 s on 16 vCPUs (AMD EPYC).", "Our DFT code, HSE06 single point with band energies (65 atoms, 6 k-points, bands at 1 k-point): 9.2 min on 32 vCPUs (AMD EPYC).", "Our DFT code, r²SCAN single point with band energies (65 atoms, 18 k-points, bands at 4 k-points): 32 s on 16 vCPUs (AMD EPYC).", "Our DFT code, r²SCAN DFPT Γ-point phonons, permittivity and Born charges with their ground state (65 atoms, 18 k-points, further k-points of its own for the field's response): 2.3 h on 16 vCPUs (AMD EPYC).", "pydefect, finite-size charge corrections, 24 runs: 2 to 11 s each on 4 vCPUs (AMD EPYC), summing to 2.0 min.", "Our DFT code, r²SCAN single point, 5 runs (130 atoms, 1 k-point): from 61 s to 3.3 min (charged cell) on 4 vCPUs (Intel Xeon), summing to 13 min.", "Our DFT code, r²SCAN single point with band energies (65 atoms, 18 k-points, bands at 12 k-points): 7.5 min on 4 vCPUs (Intel Xeon).", "Its runs, timed or not, include those on the perfect crystal, and any on an element, but not those behind its hull of competing phases."]}}